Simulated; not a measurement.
{"material": "amorphous Ta₀.₇Y₀.₃O₂.₂ on Ge", "family": "amorphous insulators on silicon, germanium and other cubic channels", "design": {"channel": "Ge", "host": "Ta", "guest": "Y", "share": 0.3, "nitrogen": 0}, "what": "one periodic stack of amorphous Ta₀.₇Y₀.₃O₂.₂ and Ge(001), with two interfaces", "formula": "Ta28Y12Ge88O104", "method": "A stack is periodic, with two abrupt interfaces on Ge(001), and has no native oxide, interlayer, hydrogen or fixed charge. The insulator has just enough extra anions to take the electrons of the faces' cut bonds. The insulator was melted and quenched between the faces by the learned potential PET-MAD, with every mass set to 25 u, under restraints that keep the channel whole, its back bonds free of anions, the anions apart and the film unpolarised. Then r²SCAN relaxed it for up to about eight steps at one k-point, with the channel's inner planes held, and lined up the two sides by the potentials at their atoms. The insulator's edges are medians over 6 cells of the glass alone, which PET-MAD quenched and r²SCAN relaxed. They are from PBE0 with 1/ε∞ of exact exchange, in one snapshot of PET-MAD's zero-point and 300 K vibrations. The channel's edges are HSE06's at r²SCAN's lattice, with the valence edge raised as spin–orbit coupling raises r²SCAN's. The code is our DFT code, but for the channel's lattice and spin–orbit shift and the glass's ε∞, which are VASP's.", "check_against_measurements": {"summary": "This method failed its check, against internal photoemission from one group on 12 channels and photoemission from seven groups on silicon. Between channels, a change in the insulator's conduction edge over the channel's valence edge was 0.68 eV off (root mean square), where 0.5 was allowed and predicting no change gives 0.70. A change of insulator was 0.69 eV off for electrons, against 0.64, and 0.87 for holes, against 0.92. Without silica, both were about twice as far off as predicting no change. Against internal photoemission, the conduction edges of insulators other than silica lay 0.5 eV too low on silicon, on average, and 0.5 eV too high on germanium. Barriers for holes were 0.7 eV too high on average, and Al₂O₃'s and HfO₂'s on silicon 0.9 to 2.3 eV too high. Nine of the alloy channels weren't compared, SiGe among them. The channel's gap, which the barrier for electrons subtracts, is unchecked, as are the density, the permittivity and the bonds.", "properties": {}}, "caveats": ["The potential feels no long-range field, and it sets where the ions near the interface end up, and so the interface's dipole. Melting eight pairs again in r²SCAN moved their mean barriers by up to 0.7 eV, and the standard errors leave that out.", "A stack has a gap if r²SCAN gives it over 0.3 eV at its one k-point. The others are averaged in, and the mean is unsound if they are the majority.", "By our own rule, a cell is partly crystallised if its cations' strongest Bragg peak is over half a perfect crystal's. Glassy ones have 0.15 to 0.4 of it, and some lie between.", "The hybrid's gaps of these glasses can miss those of real films by about 2 eV either way. Silica's is 9.9 eV against a measured 8.9 (Afanas'ev and Stesmans, 2000)."], "this_stack": {"electron_barrier_ev": 1.762, "hole_barrier_ev": 3.477, "r2scan_gap_at_one_k_point_ev": 0.616}, "mean_of_all_stacks": {"electron_barrier_ev": 1.886, "hole_barrier_ev": 3.35, "percent_with_a_gap": 100.0}, "partly_crystallised": false, "strongest_bragg_peak_of_the_cations": 0.216, "mean_atom_of_the_channel_faces": {"bonds_to_insulator_anions": 2.062, "bonds_to_insulator_cations": 0.0, "bonds_along_the_face": 0.0, "share_with_under_four_bonds": 0.0}, "largest_force_left_ev_angstrom": 0.189, "quench_ps": 13.8, "structure_from_learned_potential": {"lattice_angstrom": [[11.361, 0.0, 0.0], [0.0, 11.361, 0.0], [0.0, 0.0, 35.127]], "sites_fractional": [["Ge", 0.0011, 0.9862, 0.4058], ["Ge", 0.2662, 0.2726, 0.4059], ["Ge", 0.0189, 0.5122, 0.396], ["Ge", 0.2274, 0.7195, 0.4063], ["Ge", 0.4861, 0.0302, 0.4122], ["Ge", 0.7179, 0.2258, 0.419], ["Ge", 0.4777, 0.4791, 0.4027], ["Ge", 0.7801, 0.7892, 0.4118], ["Ge", 0.1302, 0.3691, 0.3602], ["Ge", 0.3703, 0.1322, 0.3635], ["Ge", 0.1248, 0.8665, 0.3644], ["Ge", 0.3679, 0.6177, 0.3627], ["Ge", 0.6265, 0.3626, 0.3685], ["Ge", 0.8668, 0.1278, 0.3713], ["Ge", 0.6136, 0.8823, 0.3728], ["Ge", 0.8645, 0.6327, 0.3665], ["Ge", 0.9926, 0.2434, 0.3255], ["Ge", 0.2491, 0.9976, 0.325], ["Ge", 0.9967, 0.7473, 0.3239], ["Ge", 0.2494, 0.4981, 0.3212], ["Ge", 0.5018, 0.251, 0.324], ["Ge", 0.7469, 0.9998, 0.3277], ["Ge", 0.4995, 0.7511, 0.3271], ["Ge", 0.7449, 0.4964, 0.3266], ["Ge", 0.125, 0.125, 0.283], ["Ge", 0.375, 0.375, 0.283], ["Ge", 0.125, 0.625, 0.283], ["Ge", 0.375, 0.875, 0.283], ["Ge", 0.625, 0.125, 0.283], ["Ge", 0.875, 0.375, 0.283], ["Ge", 0.625, 0.625, 0.283], ["Ge", 0.875, 0.875, 0.283], ["Ge", 0.0, 0.0, 0.2426], ["Ge", 0.25, 0.25, 0.2426], ["Ge", 0.0, 0.5, 0.2426], ["Ge", 0.25, 0.75, 0.2426], ["Ge", 0.5, 0.0, 0.2426], ["Ge", 0.75, 0.25, 0.2426], ["Ge", 0.5, 0.5, 0.2426], ["Ge", 0.75, 0.75, 0.2426], ["Ge", 0.125, 0.375, 0.2021], ["Ge", 0.375, 0.125, 0.2021], ["Ge", 0.125, 0.875, 0.2021], ["Ge", 0.375, 0.625, 0.2021], ["Ge", 0.625, 0.375, 0.2021], ["Ge", 0.875, 0.125, 0.2021], ["Ge", 0.625, 0.875, 0.2021], ["Ge", 0.875, 0.625, 0.2021], ["Ge", 0.0, 0.25, 0.1617], ["Ge", 0.25, 0.0, 0.1617], ["Ge", 0.0, 0.75, 0.1617], ["Ge", 0.25, 0.5, 0.1617], ["Ge", 0.5, 0.25, 0.1617], ["Ge", 0.75, 0.0, 0.1617], ["Ge", 0.5, 0.75, 0.1617], ["Ge", 0.75, 0.5, 0.1617], ["Ge", 0.125, 0.125, 0.1213], ["Ge", 0.375, 0.375, 0.1213], ["Ge", 0.125, 0.625, 0.1213], ["Ge", 0.375, 0.875, 0.1213], ["Ge", 0.625, 0.125, 0.1213], ["Ge", 0.875, 0.375, 0.1213], ["Ge", 0.625, 0.625, 0.1213], ["Ge", 0.875, 0.875, 0.1213], ["Ge", 0.0018, 0.9982, 0.0788], ["Ge", 0.2507, 0.2467, 0.0779], ["Ge", 0.9983, 0.4994, 0.0821], ["Ge", 0.2527, 0.747, 0.0814], ["Ge", 0.4978, 0.0024, 0.0813], ["Ge", 0.7512, 0.2466, 0.0816], ["Ge", 0.5003, 0.4967, 0.0808], ["Ge", 0.7475, 0.7526, 0.0794], ["Ge", 0.1178, 0.3751, 0.0409], ["Ge", 0.376, 0.1147, 0.0367], ["Ge", 0.1259, 0.8636, 0.0402], ["Ge", 0.3812, 0.626, 0.0413], ["Ge", 0.6182, 0.3619, 0.0419], ["Ge", 0.877, 0.13, 0.0399], ["Ge", 0.6186, 0.881, 0.0405], ["Ge", 0.8707, 0.6187, 0.0418], ["Ge", 0.9682, 0.2835, 0.9993], ["Ge", 0.2599, 0.9715, 0.9977], ["Ge", 0.0199, 0.7134, 0.0022], ["Ge", 0.2348, 0.5128, 0.0036], ["Ge", 0.5238, 0.2202, 0.9965], ["Ge", 0.7347, 0.0191, 0.0019], ["Ge", 0.4903, 0.765, 0.9968], ["Ge", 0.7497, 0.4802, 0.0041], ["Y", 0.0383, 0.5192, 0.7756], ["O", 0.797, 0.3678, 0.668], ["O", 0.6602, 0.5274, 0.966], ["O", 0.3095, 0.8749, 0.7211], ["O", 0.9282, 0.3619, 0.8001], ["Y", 0.3903, 0.6247, 0.4809], ["O", 0.121, 0.0047, 0.8638], ["O", 0.6929, 0.7584, 0.8323], ["Ta", 0.5739, 0.7235, 0.5706], ["O", 0.3278, 0.9168, 0.9016], ["Ta", 0.8472, 0.5091, 0.6832], ["O", 0.8531, 0.3809, 0.9841], ["Ta", 0.3387, 0.7691, 0.9218], ["O", 0.6377, 0.9347, 0.8884], ["O", 0.8814, 0.9297, 0.7423], ["O", 0.8714, 0.6119, 0.6363], ["O", 0.2754, 0.1543, 0.52], ["O", 0.9458, 0.7551, 0.962], ["O", 0.4445, 0.6198, 0.712], ["O", 0.9328, 0.1238, 0.8086], ["Ta", 0.8405, 0.7369, 0.5065], ["O", 0.2224, 0.5276, 0.4921], ["Ta", 0.954, 0.2194, 0.7628], ["Ta", 0.2481, 0.3035, 0.8425], ["O", 0.615, 0.2866, 0.7997], ["O", 0.5109, 0.8714, 0.5744], ["O", 0.9248, 0.8597, 0.5234], ["O", 0.1015, 0.5767, 0.8323], ["O", 0.0212, 0.3907, 0.5151], ["O", 0.0251, 0.1133, 0.7311], ["O", 0.3641, 0.8584, 0.9762], ["O", 0.2784, 0.2325, 0.9035], ["O", 0.7757, 0.2814, 0.4583], ["O", 0.2548, 0.3801, 0.6825], ["O", 0.8755, 0.8331, 0.6691], ["Y", 0.7069, 0.2039, 0.6824], ["O", 0.0182, 0.2354, 0.9563], ["O", 0.4635, 0.7139, 0.8933], ["Ta", 0.6011, 0.898, 0.8377], ["O", 0.9803, 0.4407, 0.5954], ["O", 0.0085, 0.7214, 0.5966], ["O", 0.7672, 0.7493, 0.7475], ["O", 0.7006, 0.6491, 0.8978], ["O", 0.6873, 0.0304, 0.7076], ["O", 0.6668, 0.1274, 0.6241], ["O", 0.1711, 0.6614, 0.6548], ["Ta", 0.1093, 0.5615, 0.8829], ["O", 0.7977, 0.968, 0.9591], ["O", 0.1982, 0.5444, 0.5975], ["O", 0.1493, 0.2675, 0.5754], ["O", 0.8719, 0.5008, 0.7361], ["Y", 0.8091, 0.7969, 0.9259], ["O", 0.7358, 0.6945, 0.5443], ["O", 0.4551, 0.1151, 0.5696], ["O", 0.9639, 0.6261, 0.5001], ["O", 0.2276, 0.3849, 0.7972], ["O", 0.6924, 0.2373, 0.8768], ["Y", 0.7434, 0.418, 0.779], ["O", 0.2911, 0.1615, 0.8222], ["O", 0.516, 0.5566, 0.4433], ["O", 0.6189, 0.558, 0.7678], ["O", 0.336, 0.2338, 0.6218], ["Ta", 0.9226, 0.7831, 0.7689], ["O", 0.4892, 0.4775, 0.9125], ["O", 0.3473, 0.7836, 0.6524], ["O", 0.8888, 0.6439, 0.8013], ["O", 0.996, 0.4301, 0.4394], ["O", 0.9239, 0.6791, 0.8801], ["Y", 0.2673, 0.6911, 0.7096], ["Ta", 0.5681, 0.6138, 0.9291], ["Ta", 0.5959, 0.6534, 0.7265], ["O", 0.7718, 0.4746, 0.8433], ["O", 0.2824, 0.4343, 0.9623], ["Ta", 0.7033, 0.9165, 0.7432], ["O", 0.9222, 0.1381, 0.8861], ["O", 0.5698, 0.8229, 0.7316], ["O", 0.6751, 0.9712, 0.7935], ["Ta", 0.8565, 0.7772, 0.6215], ["O", 0.2201, 0.215, 0.4493], ["O", 0.9704, 0.8758, 0.8117], ["Y", 0.7504, 0.078, 0.91], ["O", 0.4191, 0.6558, 0.9603], ["O", 0.1838, 0.0312, 0.9607], ["O", 0.1533, 0.9428, 0.6639], ["O", 0.8735, 0.1093, 0.6515], ["O", 0.4627, 0.6356, 0.6002], ["O", 0.9183, 0.9361, 0.6001], ["O", 0.8994, 0.882, 0.4261], ["O", 0.7544, 0.745, 0.4608], ["O", 0.096, 0.2691, 0.8579], ["O", 0.8959, 0.1952, 0.5704], ["Ta", 0.2354, 0.058, 0.4746], ["Ta", 0.0681, 0.5117, 0.4799], ["O", 0.1107, 0.614, 0.426], ["O", 0.3795, 0.0112, 0.451], ["Y", 0.9071, 0.3226, 0.8618], ["Ta", 0.8216, 0.0761, 0.6009], ["Ta", 0.2861, 0.1556, 0.5741], ["O", 0.6958, 0.7691, 0.6119], ["O", 0.9935, 0.4574, 0.8967], ["Ta", 0.8003, 0.6355, 0.8492], ["O", 0.3686, 0.2836, 0.7355], ["O", 0.3022, 0.7532, 0.4475], ["Ta", 0.5498, 0.0216, 0.5988], ["Ta", 0.0057, 0.3207, 0.5627], ["O", 0.516, 0.0759, 0.8437], ["O", 0.5077, 0.6815, 0.5251], ["O", 0.6114, 0.7585, 0.9614], ["O", 0.1986, 0.6925, 0.9078], ["Y", 0.3249, 0.993, 0.846], ["O", 0.4293, 0.3252, 0.8615], ["O", 0.2154, 0.5393, 0.7438], ["O", 0.0172, 0.4977, 0.6719], ["O", 0.2055, 0.0267, 0.5878], ["Ta", 0.3009, 0.6773, 0.6122], ["O", 0.0744, 0.3343, 0.7441], ["O", 0.2433, 0.4546, 0.8842], ["O", 0.6007, 0.1196, 0.4304], ["O", 0.0486, 0.7149, 0.7456], ["O", 0.102, 0.018, 0.4424], ["O", 0.4492, 0.8597, 0.8269], ["O", 0.1826, 0.9445, 0.5091], ["Ta", 0.2365, 0.3762, 0.737], ["Ta", 0.9671, 0.0057, 0.8469], ["O", 0.4607, 0.9886, 0.6416], ["Y", 0.9821, 0.9898, 0.6867], ["O", 0.5313, 0.2766, 0.6768], ["Ta", 0.56, 0.2348, 0.8448], ["Ta", 0.3719, 0.2561, 0.675], ["Ta", 0.3127, 0.9438, 0.6742], ["O", 0.2503, 0.7752, 0.5759], ["O", 0.4648, 0.2736, 0.9534], ["Y", 0.1138, 0.1402, 0.916], ["O", 0.3642, 0.3848, 0.4218], ["Ta", 0.0547, 0.576, 0.6255], ["O", 0.323, 0.1059, 0.6895], ["O", 0.1314, 0.6149, 0.9846], ["O", 0.8634, 0.9282, 0.8807], ["O", 0.8076, 0.2488, 0.7419], ["O", 0.6975, 0.5945, 0.6888], ["O", 0.6397, 0.1269, 0.9767], ["Ta", 0.3644, 0.3665, 0.9215], ["O", 0.7057, 0.9939, 0.5726], ["Y", 0.096, 0.8839, 0.56]]}, "structure_after_r2scan": {"lattice_angstrom": [[11.361, 0.0, 0.0], [0.0, 11.361, 0.0], [0.0, 0.0, 35.127]], "sites_fractional": [["Ge", 0.0061, 0.9909, 0.402], ["Ge", 0.2647, 0.2809, 0.4025], ["Ge", 0.0214, 0.5227, 0.3944], ["Ge", 0.2336, 0.7269, 0.403], ["Ge", 0.4915, 0.0391, 0.4097], ["Ge", 0.7253, 0.2307, 0.4145], ["Ge", 0.4794, 0.4835, 0.3994], ["Ge", 0.7854, 0.7942, 0.4108], ["Ge", 0.127, 0.3769, 0.3589], ["Ge", 0.3698, 0.1358, 0.3624], ["Ge", 0.1277, 0.8699, 0.3623], ["Ge", 0.3701, 0.621, 0.3608], ["Ge", 0.6286, 0.3659, 0.3672], ["Ge", 0.8707, 0.1302, 0.3698], ["Ge", 0.6159, 0.8845, 0.373], ["Ge", 0.8652, 0.6375, 0.3658], ["Ge", 0.9938, 0.2454, 0.3242], ["Ge", 0.2515, 0.9998, 0.3234], ["Ge", 0.9987, 0.7489, 0.3228], ["Ge", 0.251, 0.5002, 0.32], ["Ge", 0.5031, 0.2535, 0.323], ["Ge", 0.7498, 0.001, 0.327], ["Ge", 0.5023, 0.7535, 0.3258], ["Ge", 0.7465, 0.4984, 0.3255], ["Ge", 0.125, 0.125, 0.283], ["Ge", 0.375, 0.375, 0.283], ["Ge", 0.125, 0.625, 0.283], ["Ge", 0.375, 0.875, 0.283], ["Ge", 0.625, 0.125, 0.283], ["Ge", 0.875, 0.375, 0.283], ["Ge", 0.625, 0.625, 0.283], ["Ge", 0.875, 0.875, 0.283], ["Ge", 0.0, 0.0, 0.2426], ["Ge", 0.25, 0.25, 0.2426], ["Ge", 0.0, 0.5, 0.2426], ["Ge", 0.25, 0.75, 0.2426], ["Ge", 0.5, 0.0, 0.2426], ["Ge", 0.75, 0.25, 0.2426], ["Ge", 0.5, 0.5, 0.2426], ["Ge", 0.75, 0.75, 0.2426], ["Ge", 0.125, 0.375, 0.2021], ["Ge", 0.375, 0.125, 0.2021], ["Ge", 0.125, 0.875, 0.2021], ["Ge", 0.375, 0.625, 0.2021], ["Ge", 0.625, 0.375, 0.2021], ["Ge", 0.875, 0.125, 0.2021], ["Ge", 0.625, 0.875, 0.2021], ["Ge", 0.875, 0.625, 0.2021], ["Ge", 0.0, 0.25, 0.1617], ["Ge", 0.25, 0.0, 0.1617], ["Ge", 0.0, 0.75, 0.1617], ["Ge", 0.25, 0.5, 0.1617], ["Ge", 0.5, 0.25, 0.1617], ["Ge", 0.75, 0.0, 0.1617], ["Ge", 0.5, 0.75, 0.1617], ["Ge", 0.75, 0.5, 0.1617], ["Ge", 0.125, 0.125, 0.1213], ["Ge", 0.375, 0.375, 0.1213], ["Ge", 0.125, 0.625, 0.1213], ["Ge", 0.375, 0.875, 0.1213], ["Ge", 0.625, 0.125, 0.1213], ["Ge", 0.875, 0.375, 0.1213], ["Ge", 0.625, 0.625, 0.1213], ["Ge", 0.875, 0.875, 0.1213], ["Ge", 0.0035, 0.9984, 0.0794], ["Ge", 0.2494, 0.2484, 0.0776], ["Ge", 0.0008, 0.4954, 0.0805], ["Ge", 0.2515, 0.7492, 0.0808], ["Ge", 0.4988, 0.002, 0.0814], ["Ge", 0.7486, 0.2511, 0.0822], ["Ge", 0.498, 0.5006, 0.0808], ["Ge", 0.7501, 0.7506, 0.0795], ["Ge", 0.1196, 0.3716, 0.0359], ["Ge", 0.3807, 0.1209, 0.037], ["Ge", 0.1284, 0.8698, 0.0382], ["Ge", 0.3826, 0.6316, 0.0398], ["Ge", 0.6222, 0.3729, 0.0414], ["Ge", 0.876, 0.1313, 0.0421], ["Ge", 0.6229, 0.8825, 0.0403], ["Ge", 0.8777, 0.6219, 0.0404], ["Ge", 0.9621, 0.2697, 0.996], ["Ge", 0.2695, 0.9788, 0.9976], ["Ge", 0.0215, 0.7223, 0.9998], ["Ge", 0.2345, 0.5226, 0.0021], ["Ge", 0.5271, 0.2309, 0.998], ["Ge", 0.7331, 0.0287, 0.0035], ["Ge", 0.4964, 0.7715, 0.9957], ["Ge", 0.7612, 0.4816, 0.0029], ["Y", 0.046, 0.5385, 0.7672], ["O", 0.7885, 0.3907, 0.6627], ["O", 0.6792, 0.5377, 0.964], ["O", 0.2984, 0.8873, 0.7082], ["O", 0.9371, 0.3809, 0.7925], ["Y", 0.4043, 0.6441, 0.4775], ["O", 0.1529, 0.0285, 0.8595], ["O", 0.7397, 0.793, 0.8337], ["Ta", 0.5828, 0.741, 0.5653], ["O", 0.3476, 0.9297, 0.8999], ["Ta", 0.8476, 0.5294, 0.6773], ["O", 0.8548, 0.3753, 0.9812], ["Ta", 0.3575, 0.7807, 0.9197], ["O", 0.6906, 0.9691, 0.8881], ["O", 0.8993, 0.9452, 0.7384], ["O", 0.8685, 0.6294, 0.6292], ["O", 0.2774, 0.1765, 0.5173], ["O", 0.9479, 0.764, 0.9592], ["O", 0.4595, 0.6477, 0.709], ["O", 0.9576, 0.1337, 0.8015], ["Ta", 0.8574, 0.7424, 0.5056], ["O", 0.2386, 0.5435, 0.4873], ["Ta", 0.9652, 0.2344, 0.758], ["Ta", 0.2811, 0.3253, 0.8398], ["O", 0.6367, 0.3068, 0.8021], ["O", 0.5115, 0.8861, 0.5656], ["O", 0.943, 0.8679, 0.518], ["O", 0.1178, 0.5688, 0.8262], ["O", 0.0473, 0.3906, 0.5109], ["O", 0.026, 0.1439, 0.7197], ["O", 0.3719, 0.8671, 0.9746], ["O", 0.2812, 0.2566, 0.901], ["O", 0.7859, 0.2883, 0.4532], ["O", 0.2978, 0.4134, 0.6839], ["O", 0.8731, 0.8499, 0.6622], ["Y", 0.7172, 0.2169, 0.6764], ["O", 0.9773, 0.1991, 0.9512], ["O", 0.4867, 0.7303, 0.8925], ["Ta", 0.6402, 0.9294, 0.8387], ["O", 0.9789, 0.4576, 0.5882], ["O", 0.0106, 0.7391, 0.5914], ["O", 0.7789, 0.7713, 0.7459], ["O", 0.7261, 0.6641, 0.896], ["O", 0.7105, 0.0466, 0.7039], ["O", 0.6701, 0.1344, 0.6189], ["O", 0.1811, 0.6621, 0.6464], ["Ta", 0.1292, 0.5731, 0.8774], ["O", 0.8048, 0.984, 0.9613], ["O", 0.1937, 0.5576, 0.587], ["O", 0.1416, 0.2646, 0.5762], ["O", 0.8796, 0.5176, 0.7298], ["Y", 0.8131, 0.8274, 0.9254], ["O", 0.7584, 0.715, 0.5476], ["O", 0.4647, 0.1375, 0.5644], ["O", 0.9792, 0.6288, 0.4998], ["O", 0.308, 0.4021, 0.7928], ["O", 0.7277, 0.2554, 0.8782], ["Y", 0.7543, 0.4357, 0.7754], ["O", 0.329, 0.1792, 0.8237], ["O", 0.5182, 0.5633, 0.4397], ["O", 0.6313, 0.5778, 0.7645], ["O", 0.3444, 0.2678, 0.6156], ["Ta", 0.9381, 0.8013, 0.7665], ["O", 0.5034, 0.4955, 0.9128], ["O", 0.3466, 0.7953, 0.6408], ["O", 0.9055, 0.66, 0.7974], ["O", 0.003, 0.4417, 0.4377], ["O", 0.964, 0.6787, 0.8751], ["Y", 0.2768, 0.6965, 0.7016], ["Ta", 0.5912, 0.6286, 0.9281], ["Ta", 0.6094, 0.6803, 0.7249], ["O", 0.7943, 0.4945, 0.8398], ["O", 0.287, 0.4531, 0.9591], ["Ta", 0.72, 0.9388, 0.7417], ["O", 0.9598, 0.1654, 0.877], ["O", 0.5819, 0.8495, 0.7323], ["O", 0.7027, 0.9982, 0.7919], ["Ta", 0.8512, 0.7945, 0.6149], ["O", 0.2148, 0.2311, 0.447], ["O", 0.9929, 0.8918, 0.8091], ["Y", 0.812, 0.1163, 0.9153], ["O", 0.4372, 0.6674, 0.9586], ["O", 0.1997, 0.046, 0.96], ["O", 0.1378, 0.943, 0.651], ["O", 0.8773, 0.1278, 0.6437], ["O", 0.4666, 0.6443, 0.5898], ["O", 0.9166, 0.9508, 0.5931], ["O", 0.9043, 0.8886, 0.4229], ["O", 0.7708, 0.7468, 0.46], ["O", 0.1227, 0.3017, 0.8414], ["O", 0.8909, 0.2118, 0.5625], ["Ta", 0.2385, 0.0759, 0.4708], ["Ta", 0.0838, 0.5193, 0.4774], ["O", 0.1185, 0.6229, 0.4227], ["O", 0.384, 0.0279, 0.4491], ["Y", 0.9368, 0.3466, 0.8545], ["Ta", 0.8211, 0.0917, 0.5931], ["Ta", 0.2952, 0.1749, 0.5707], ["O", 0.6876, 0.8014, 0.6096], ["O", 0.0294, 0.4584, 0.8953], ["Ta", 0.828, 0.6527, 0.8484], ["O", 0.3576, 0.2562, 0.7289], ["O", 0.3114, 0.7664, 0.4432], ["Ta", 0.5517, 0.033, 0.592], ["Ta", 0.0094, 0.3305, 0.5583], ["O", 0.5489, 0.0938, 0.8448], ["O", 0.5399, 0.7023, 0.517], ["O", 0.626, 0.7722, 0.9595], ["O", 0.2223, 0.7028, 0.9018], ["Y", 0.3588, 0.0083, 0.845], ["O", 0.4591, 0.3337, 0.8662], ["O", 0.2224, 0.5542, 0.74], ["O", 0.0149, 0.5158, 0.6647], ["O", 0.2352, 0.0361, 0.5863], ["Ta", 0.304, 0.6839, 0.6021], ["O", 0.1049, 0.3449, 0.7464], ["O", 0.2718, 0.4717, 0.8787], ["O", 0.6097, 0.124, 0.4265], ["O", 0.0572, 0.7326, 0.7403], ["O", 0.1141, 0.0249, 0.4367], ["O", 0.4913, 0.8783, 0.8292], ["O", 0.1804, 0.9724, 0.5075], ["Ta", 0.264, 0.3862, 0.7392], ["Ta", 0.9982, 0.0231, 0.8442], ["O", 0.4593, 0.9995, 0.6338], ["Y", 0.9808, 0.0067, 0.6798], ["O", 0.5351, 0.2739, 0.6731], ["Ta", 0.5922, 0.2523, 0.8481], ["Ta", 0.375, 0.268, 0.67], ["Ta", 0.2986, 0.955, 0.6609], ["O", 0.2547, 0.7824, 0.5657], ["O", 0.4684, 0.2867, 0.9545], ["Y", 0.1323, 0.1474, 0.9154], ["O", 0.3682, 0.387, 0.4179], ["Ta", 0.0536, 0.5916, 0.6174], ["O", 0.3, 0.1177, 0.6737], ["O", 0.1347, 0.626, 0.9819], ["O", 0.9187, 0.9524, 0.8852], ["O", 0.8165, 0.267, 0.7383], ["O", 0.7055, 0.6256, 0.685], ["O", 0.6434, 0.1394, 0.9792], ["Ta", 0.379, 0.384, 0.9212], ["O", 0.707, 0.0114, 0.5641], ["Y", 0.1039, 0.9036, 0.5582]]}, "definitions": "The barrier for holes is the channel's valence edge less the insulator's, and that for electrons is the insulator's conduction edge less the channel's. By our own rule, the glass's valence edge passes over one filled level for every 20 anions, which in oxides usually puts it 0.2 to 0.7 eV under the highest, and with nitrogen can put it further. Its conduction edge passes over up to as many empty levels that are spread over fewer than ten atoms.", "run_times": ["r²SCAN and HSE06 on the channel's crystal in our DFT code (8 atoms): 44 s on 16 vCPUs (Intel Xeon).", "melt, quench and vibrations of the glass with PET-MAD, 6 runs (96 atoms): 1,650 to 1,811 s each on 4 vCPUs (AMD EPYC).", "r²SCAN relaxation of the glass in our DFT code, 6 runs (96 atoms): 253 to 549 s each on 16 vCPUs (AMD EPYC, Intel Xeon).", "levels of the glass in our DFT code, once with HSE06 and twice with dielectric-dependent PBE0, 6 runs (96 atoms): 205 to 773 s each on 16 vCPUs (AMD EPYC, Intel Xeon).", "melt and quench of the insulator on the channel with PET-MAD, 10 runs (232 atoms): 1,030 to 1,178 s each on 16 vCPUs (AMD EPYC).", "r²SCAN relaxation of the stack in our DFT code, 10 runs (232 atoms): 278 to 1,105 s each on 16 vCPUs (AMD EPYC, Intel Xeon)."]}